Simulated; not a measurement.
{"material": "amorphous SiO₂/largely crystalline HfO₂ with an oxide layer of 50% Ga and 50% Lu", "family": "dipole layers between amorphous silica and largely crystalline hafnia", "design": {"dopant": "Ga", "codopant": "Lu", "share": 50}, "added_cations_1e14_per_cm2": {"Ga": 3.63, "Lu": 3.63}, "method": "Learned potentials made this structure. NEP89 quenched the two films, and PET-MAD relaxed them, and then, with every mass set to 25 u, melted the middle of the stack at 5000 K, held it at 3200 K for 4.5 ps, cooled it to 1400 K in 9 ps and then to 100 K, and relaxed it. r²SCAN at 500 eV (PAW, Γ point, dipole correction) then relaxed it for up to 12 steps, towards 0.12 eV/Å. Atoms tagged 0 stayed where the potentials put them, and those tagged 2 moved as one body. The undoped stacks' and crystalline oxides' values were calculated beforehand in the DFT code, with the same PAW files. A threshold shift is the vacuum step of a blank, which is the same stack with a layer of HfO₂, less this stack's.", "check_against_measurements": "This method missed its check: for six elements, differences between mean shifts were 0.32 V off, where 0.25 was allowed and predicting no change gives 0.44. That supports a large change's direction, and not its size. The other quantities are unchecked. No measured shift was compared for Ga. No measured shift was compared for Lu.", "limits": "There is no silicon channel, gate metal or fixed charge, and the layer was put at the interface by hand. The potentials have no explicit long-range electrostatics. PET-MAD's energies favour large dipoles more than r²SCAN's do, so it probably exaggerates differences between layers. The slab's free faces can set its gap. The melt's height is fixed by an assumed volume for each oxide, which the added thickness mostly repeats.", "note": "This is one small glass. Its step scatters from glass to glass by 0.6 to 1.2 V, depending on the layer, so only the mean of many is a prediction. A state's shares are as the DFT code divides it among the atoms, and another division would give other shares.", "zero_of_the_shifts": "The blank only adds HfO₂ to HfO₂, which should shift nothing, yet its vacuum step lies 0.26 ± 0.05 V from that of the stack with no layer, for an unknown cause. So the zero of these shifts is unsure by about that much, and those from the blank were mostly more negative than the measured ones.", "threshold_shift_of_all_cells_V": {"mean": 0.022, "standard_error": 0.071, "cells": 127, "mean_from_the_stack_with_no_layer": 0.288}, "r2SCAN": {"vacuum_step_hafnia_less_silica_eV": -1.553, "slab_gap_eV": 3.641, "highest_filled_state_shares": {"O": 0.93, "Si": 0.01, "Hf": 0.02, "Lu": 0.04, "Ga": 0.0}, "lowest_empty_state_shares": {"O": 0.53, "Si": 0.04, "Hf": 0.07, "Lu": 0.03, "Ga": 0.32}, "threshold_shift_V": 0.125, "largest_force_left_eV_per_angstrom": 0.098, "dopants": {"Ga": {"effective_coordination_number": 3.96, "oxygen_bond_angstrom": 1.881, "share_of_its_oxygens_on_Si": 0.29, "share_of_its_oxygens_on_Hf": 0.79}, "Lu": {"effective_coordination_number": 5.09, "oxygen_bond_angstrom": 2.229, "share_of_its_oxygens_on_Si": 0.53, "share_of_its_oxygens_on_Hf": 0.59}}, "Si_O_Si_bridges": 43, "oxygens_on_one_Si": 10, "O_O_bonds": 0}, "structure_from_the_learned_potentials": {"cell_angstrom": [10.5, 10.5, 29.0], "elements": "O Si Si Si O O O Si O O O Si Si O Si O Si Si Si O Si O O Si O O O Si Si O O O O O Si O O Si O O Si O O O O Si O O Si O O O O Si O Si O O O Si Si O O Si O O O O O O O O O O O O O O O Hf O O O Hf O O O Hf O O Hf O Hf O O O O Hf O O O Hf O O Hf O O Hf Hf Hf O O O Hf O Hf O O O O O Hf Hf Hf Hf O O O Hf Hf O O Hf O O O Hf Hf Hf O Hf O O O Lu O O Ga Lu Ga Lu O Ga O O O Lu O O O O O Ga O", "tags": "00111100000110111001000110100110001110100111110011010100111110001101111012212111111212121221211121122221122121122121221212122111122212221121222111111111111111111111", "positions_angstrom": [[3.377, 3.662, 6.013], [4.443, 4.417, 6.996], [7.212, 6.652, 9.103], [7.11, 5.546, 11.922], [8.297, 8.911, 14.199], [10.2, 4.164, 14.468], [4.053, 10.207, 8.461], [3.452, 9.07, 7.458], [10.32, 10.194, 5.826], [0.429, 7.787, 7.109], [9.6, 4.135, 7.324], [4.782, 9.538, 12.67], [4.526, 0.297, 9.886], [0.727, 4.237, 5.369], [5.451, 4.322, 14.067], [3.738, 1.725, 9.933], [1.283, 4.602, 14.522], [1.226, 7.245, 8.458], [0.24, 4.218, 8.443], [4.261, 3.272, 13.474], [5.361, 7.169, 6.941], [0.87, 9.965, 8.281], [9.397, 2.346, 5.335], [9.479, 8.6, 10.137], [0.7, 1.193, 10.268], [4.699, 8.564, 6.554], [8.241, 2.298, 10.218], [9.644, 3.925, 5.737], [10.428, 0.563, 8.956], [2.039, 4.731, 13.088], [9.258, 10.106, 9.553], [4.219, 6.012, 6.874], [7.773, 5.666, 7.968], [6.551, 6.678, 5.949], [0.743, 1.432, 11.91], [3.409, 4.071, 10.997], [10.167, 3.956, 9.911], [0.819, 9.331, 6.781], [5.821, 3.153, 10.5], [2.749, 7.837, 8.296], [1.814, 3.294, 6.215], [8.358, 7.679, 9.459], [0.542, 0.218, 12.916], [5.753, 5.233, 12.769], [7.77, 6.764, 12.757], [2.969, 3.576, 12.445], [6.019, 4.172, 6.604], [0.948, 5.666, 8.554], [6.79, 1.844, 10.823], [6.126, 0.639, 9.939], [9.992, 1.498, 7.703], [9.052, 8.728, 11.708], [1.41, 1.772, 5.805], [4.308, 3.236, 9.928], [2.364, 9.515, 6.33], [7.235, 5.285, 6.459], [6.353, 9.009, 12.424], [2.202, 2.124, 12.455], [0.421, 7.892, 9.792], [9.186, 3.328, 11.034], [7.82, 8.4, 12.731], [4.112, 3.984, 8.521], [5.928, 7.349, 8.469], [10.37, 1.303, 6.121], [6.682, 5.92, 10.433], [10.121, 2.6, 12.127], [1.483, 3.366, 7.813], [6.989, 1.56, 12.373], [4.188, 9.869, 11.161], [8.281, 4.415, 11.856], [3.867, 8.419, 13.373], [8.346, 4.826, 5.342], [1.531, 1.342, 19.997], [3.368, 5.328, 21.847], [10.367, 0.077, 21.844], [8.609, 1.363, 19.995], [6.866, 7.855, 21.657], [3.274, 1.119, 17.899], [6.478, 10.192, 15.776], [2.045, 10.086, 17.302], [1.768, 3.88, 19.802], [3.678, 3.795, 18.072], [10.057, 1.431, 17.871], [10.368, 3.854, 23.233], [1.274, 8.991, 18.826], [8.616, 2.56, 23.604], [10.202, 6.518, 17.89], [1.617, 1.191, 22.127], [8.76, 3.86, 19.476], [5.116, 7.813, 23.612], [3.368, 3.853, 23.23], [6.886, 1.31, 17.98], [5.119, 1.19, 22.127], [8.568, 6.536, 19.977], [1.553, 6.696, 20.087], [5.056, 2.022, 15.998], [3.366, 2.602, 21.643], [8.502, 0.065, 18.226], [3.857, 9.163, 18.226], [1.621, 5.0, 23.664], [3.367, 0.075, 21.841], [8.617, 6.446, 22.144], [1.616, 2.56, 23.597], [5.14, 1.754, 19.97], [8.474, 5.246, 18.049], [8.618, 10.257, 23.661], [10.368, 5.33, 21.851], [6.969, 7.816, 19.488], [10.366, 9.11, 23.239], [10.441, 2.543, 16.106], [7.279, 6.841, 17.743], [5.117, 2.559, 23.599], [10.36, 2.606, 21.646], [7.298, 8.275, 16.075], [5.118, 4.999, 23.662], [10.375, 7.756, 19.543], [10.358, 7.857, 21.658], [8.614, 7.814, 23.619], [8.748, 3.917, 16.576], [6.866, 2.603, 21.644], [6.61, 9.296, 18.137], [8.617, 1.193, 22.129], [6.992, 2.626, 19.498], [5.119, 6.442, 22.14], [6.869, 3.852, 23.232], [8.765, 9.081, 19.568], [9.086, 9.362, 16.741], [1.458, 6.02, 15.288], [3.26, 7.644, 19.351], [3.367, 9.108, 23.236], [6.869, 5.328, 21.849], [1.618, 10.256, 23.658], [0.024, 2.711, 19.479], [5.116, 10.255, 23.658], [1.614, 7.814, 23.611], [8.619, 5.001, 23.665], [5.178, 0.126, 17.245], [3.232, 2.384, 19.505], [6.867, 9.108, 23.238], [5.126, 6.986, 19.919], [1.617, 6.443, 22.141], [6.868, 0.075, 21.844], [3.365, 7.853, 21.655], [6.49, 4.092, 18.149], [3.528, 7.774, 15.274], [4.839, 4.879, 15.448], [4.777, 0.421, 13.555], [5.106, 3.744, 16.91], [6.858, 1.361, 14.441], [8.514, 4.78, 14.951], [10.142, 10.083, 14.755], [2.846, 6.464, 17.802], [2.082, 4.852, 18.213], [1.204, 0.833, 15.844], [1.146, 8.604, 15.898], [5.546, 7.63, 15.662], [3.257, 1.406, 14.747], [6.961, 3.732, 14.454], [1.846, 3.252, 15.256], [9.037, 1.411, 15.113], [3.573, 9.981, 15.887], [0.604, 3.792, 17.672], [0.134, 7.053, 16.15], [8.831, 6.547, 15.548]]}, "structure_after_r2SCAN": {"cell_angstrom": [10.5, 10.5, 29.0], "elements": "O Si Si Si O O O Si O O O Si Si O Si O Si Si Si O Si O O Si O O O Si Si O O O O O Si O O Si O O Si O O O O Si O O Si O O O O Si O Si O O O Si Si O O Si O O O O O O O O O O O O O O O Hf O O O Hf O O O Hf O O Hf O Hf O O O O Hf O O O Hf O O Hf O O Hf Hf Hf O O O Hf O Hf O O O O O Hf Hf Hf Hf O O O Hf Hf O O Hf O O O Hf Hf Hf O Hf O O O Lu O O Ga Lu Ga Lu O Ga O O O Lu O O O O O Ga O", "tags": "00111100000110111001000110100110001110100111110011010100111110001101111012212111111212121221211121122221122121122121221212122111122212221121222111111111111111111111", "positions_angstrom": [[3.377, 3.662, 6.013], [4.443, 4.417, 6.996], [7.221, 6.663, 9.086], [7.092, 5.478, 11.875], [8.253, 8.832, 14.121], [10.168, 4.078, 14.359], [4.053, 10.207, 8.461], [3.452, 9.07, 7.458], [10.32, 10.194, 5.826], [0.429, 7.787, 7.109], [9.6, 4.135, 7.324], [4.764, 9.444, 12.587], [4.542, 0.278, 9.87], [0.727, 4.237, 5.369], [5.419, 4.247, 13.973], [3.763, 1.706, 9.939], [1.249, 4.5, 14.426], [1.226, 7.245, 8.458], [0.24, 4.218, 8.443], [4.249, 3.187, 13.386], [5.361, 7.169, 6.941], [0.87, 9.965, 8.281], [9.397, 2.346, 5.335], [9.483, 8.59, 10.115], [0.739, 1.205, 10.222], [4.699, 8.564, 6.554], [8.262, 2.265, 10.152], [9.644, 3.925, 5.737], [10.428, 0.563, 8.956], [2.016, 4.658, 13.006], [9.273, 10.115, 9.588], [4.219, 6.012, 6.874], [7.773, 5.666, 7.968], [6.551, 6.678, 5.949], [0.745, 1.383, 11.858], [3.414, 4.046, 10.955], [10.174, 3.953, 9.914], [0.819, 9.331, 6.781], [5.851, 3.127, 10.466], [2.749, 7.837, 8.296], [1.814, 3.294, 6.215], [8.359, 7.71, 9.396], [0.55, 0.135, 12.817], [5.716, 5.175, 12.691], [7.753, 6.682, 12.724], [2.959, 3.512, 12.378], [6.019, 4.172, 6.604], [0.948, 5.666, 8.554], [6.814, 1.808, 10.762], [6.141, 0.604, 9.893], [9.992, 1.498, 7.703], [9.044, 8.654, 11.682], [1.41, 1.772, 5.805], [4.333, 3.215, 9.908], [2.364, 9.515, 6.33], [7.235, 5.285, 6.459], [6.327, 8.909, 12.333], [2.2, 2.057, 12.4], [0.424, 7.887, 9.789], [9.188, 3.282, 11.005], [7.79, 8.312, 12.659], [4.112, 3.984, 8.521], [5.928, 7.349, 8.469], [10.37, 1.303, 6.121], [6.708, 5.903, 10.397], [10.115, 2.535, 12.093], [1.483, 3.366, 7.813], [7.024, 1.495, 12.302], [4.18, 9.804, 11.093], [8.265, 4.347, 11.836], [3.831, 8.318, 13.25], [8.346, 4.826, 5.342], [1.453, 1.198, 19.817], [3.284, 5.182, 21.675], [10.283, -0.069, 21.672], [8.524, 1.223, 19.838], [6.783, 7.71, 21.484], [3.217, 0.998, 17.733], [6.439, 10.085, 15.672], [1.997, 9.962, 17.167], [1.683, 3.74, 19.665], [3.605, 3.681, 17.947], [9.966, 1.328, 17.72], [10.284, 3.708, 23.06], [1.217, 8.844, 18.673], [8.532, 2.414, 23.432], [10.138, 6.388, 17.734], [1.534, 1.045, 21.954], [8.685, 3.718, 19.318], [5.033, 7.667, 23.44], [3.284, 3.707, 23.057], [6.832, 1.207, 17.817], [5.036, 1.044, 21.954], [8.494, 6.393, 19.813], [1.476, 6.541, 19.913], [5.002, 1.928, 15.876], [3.282, 2.456, 21.471], [8.43, -0.057, 18.094], [3.79, 9.029, 18.07], [1.538, 4.855, 23.491], [3.284, -0.071, 21.668], [8.534, 6.3, 21.971], [1.533, 2.414, 23.425], [5.061, 1.6, 19.795], [8.401, 5.114, 17.903], [8.534, 10.111, 23.488], [10.285, 5.184, 21.679], [6.9, 7.683, 19.327], [10.283, 8.964, 23.067], [10.385, 2.423, 15.968], [7.223, 6.726, 17.587], [5.034, 2.413, 23.426], [10.276, 2.46, 21.473], [7.259, 8.159, 15.95], [5.034, 4.854, 23.49], [10.304, 7.626, 19.373], [10.275, 7.711, 21.485], [8.531, 7.668, 23.446], [8.678, 3.798, 16.426], [6.782, 2.458, 21.472], [6.537, 9.192, 18.03], [8.533, 1.047, 21.957], [6.916, 2.498, 19.335], [5.036, 6.296, 21.968], [6.785, 3.706, 23.059], [8.696, 8.939, 19.419], [9.044, 9.242, 16.624], [1.418, 5.916, 15.188], [3.186, 7.511, 19.192], [3.284, 8.963, 23.063], [6.786, 5.183, 21.676], [1.535, 10.11, 23.485], [-0.052, 2.589, 19.323], [5.033, 10.109, 23.486], [1.531, 7.668, 23.438], [8.536, 4.856, 23.492], [5.125, 0.001, 17.118], [3.155, 2.245, 19.338], [6.784, 8.962, 23.066], [5.051, 6.855, 19.756], [1.534, 6.297, 21.968], [6.785, -0.071, 21.672], [3.282, 7.707, 21.483], [6.415, 3.99, 18.016], [3.487, 7.654, 15.149], [4.788, 4.806, 15.344], [4.769, 0.324, 13.468], [5.028, 3.644, 16.782], [6.809, 1.277, 14.36], [8.475, 4.683, 14.81], [10.119, 9.964, 14.628], [2.795, 6.331, 17.651], [2.004, 4.736, 18.088], [1.148, 0.719, 15.726], [1.091, 8.486, 15.759], [5.511, 7.538, 15.512], [3.215, 1.296, 14.639], [6.915, 3.645, 14.354], [1.805, 3.143, 15.14], [9.001, 1.292, 14.965], [3.521, 9.855, 15.745], [0.525, 3.687, 17.528], [0.075, 6.942, 16.008], [8.786, 6.441, 15.41]]}, "run_times": ["melt and quench of 2 cells with the learned potential PET-MAD, 64 runs (164 atoms): 2,019 to 6,539 s each on 4 vCPUs (AMD EPYC, Intel Xeon).", "r²SCAN relaxation, 128 runs (164 atoms): 152 to 1,283 s each on 16 vCPUs (AMD EPYC, Intel Xeon).", "HSE06 single point, 3 runs (164 atoms): 629 to 732 s each on 16 vCPUs (AMD EPYC)."]}